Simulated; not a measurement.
{"formula": "K2MnU2Se6", "space_group": "C2/m", "property": "relaxed structure and formation energy", "method": {"name": "r²SCAN+rVV10", "program": "dft", "known_error": "On compounds of Pa to Cm in our tests, with or without rVV10, it missed over 50 measured formation enthalpies by 0.07 to 0.08 eV per atom and 147 volumes by 2.2% on average. Its competing phases and elements may have used any of our builds. Put on one zero, their energies agreed within 0.13 meV per atom in nine of ten, but about one magnetic run in fifty ended in another state."}, "notes": ["A learned potential took the relaxation's first steps, and DFT finished it. No distortion of lower symmetry was looked for, except any that an order of spins or orbitals brings, so the crystal may be unstable against one.", "The values with spin–orbit coupling rest on a further run, with no atom moved and the spins started along c. All the others leave it out. With Pa to Cm we haven't tested the coupling's effect on the formation energy against measurement, and it can differ much between functionals and between programs.", "The hull is built from a list of measured and predicted phases of these elements, in the same method. Most of those were relaxed by a learned potential and then loosely by DFT, which in a few left the potential's cell as it was.", "In our tests the cohesive energies of 22 transition metals missed by 0.4 eV per atom on average, and a compound carries its elements' errors in proportion.", "In our tests the cohesive energies of Th to Cm missed by up to 1 eV per atom.", "A label such as Se1 counts that element's sites, in the structure's order.", "The formation energy is relative to bcc K, antiferromagnetic δ-Mn (lower in r²SCAN+rVV10 than its usual form), α-U and trigonal Se.", "Our list of phases has no other structure of this formula, so none was compared.", "A partly filled 5f shell has several states in r²SCAN, and a calculation can end in one that is up to 0.1 eV per atom above the lowest, with another gap and another ranking of the magnetic orders.", "The moments on uranium are the spins alone, without the orbital moment, which opposes the spin and is usually as large or larger. The real moments on uranium, and their order, may be quite different, or they may vanish.", "Uranium has no stable isotope, so this crystal is radioactive.", "Without a U, r²SCAN+rVV10 can turn an insulating sulfide or selenide with moments into a metal, as r²SCAN did GaV₄S₈ in our tests, though most such metals had no gap in HSE06 either.", "r²SCAN+rVV10 can give a metal moments that are too large, or that the real one lacks, and can choose the wrong order."], "caution": "Some of these results are doubtful; see the notes after them.", "structure": {"cell": {"a": 7.065, "b": 12.218, "c": 8.044, "beta": 106.96}, "sites": [["K", "4g", 0, 0.1659, 0], ["Mn", "2c", 0, 0, 0.5], ["U", "4h", 0, 0.3337, 0.5], ["Se", "4i", 0.2582, 0, 0.3017], ["Se", "8j", 0.2316, 0.1646, 0.7019]], "relaxed_in": "r²SCAN+rVV10", "before_relaxation": {"source": "a calculated one from the Alexandria database", "space_group": "C2/m", "cell": {"a": 7.049, "b": 12.234, "c": 8.223, "beta": 106.48}, "sites": [["K", "4g", 0, 0.1661, 0], ["Mn", "2c", 0, 0, 0.5], ["U", "4h", 0, 0.3338, 0.5], ["Se", "4i", 0.2603, 0, 0.3044], ["Se", "8j", 0.2307, 0.1652, 0.6977]]}}, "values": {"formation_energy_eV_per_atom": -1.435, "energy_above_hull_meV_per_atom": 31, "cohesive_energy_eV_per_atom": 4.48, "band_gap_eV": 0.0, "states_at_fermi_level_per_eV_per_atom": 0.23, "unenhanced_sommerfeld_coefficient_mJ_per_K2_per_mol_of_atoms": 0.55, "density_g_per_cm3": 5.42, "volume_Å3_per_atom": 30.19, "magnetic_order": "ferromagnetic", "kind_of_order_is_decided_in_this_method": false, "net_moment_μB_per_formula_unit": 9.0, "formation_energy_with_spin_orbit_eV_per_atom": -1.44, "band_gap_with_spin_orbit_eV": 0.0, "states_at_fermi_level_with_spin_orbit_per_eV_per_atom": 0.24, "dimensions_of_bonding": 3, "is_polar": false, "nearest_neighbours_Å": {"Mn–Se": 2.75, "U–Se": 2.83, "K–Se": 3.27}, "neighbours": {"K": "6 Se (2 at 3.27, 2 at 3.28 and 2 at 3.31 Å) [KSe₆ octahedron, angles 75 to 104°]", "Mn": "6 Se (2 at 2.75 and 4 at 2.79 Å) [MnSe₆ octahedron]", "U": "6 Se at 2.83 Å [USe₆ octahedron, angles 86 to 94°]", "Se1": "1 Mn at 2.75 Å, 2 U at 2.83 Å and 2 K at 3.28 Å", "Se2": "1 Mn at 2.79 Å, 2 U at 2.83 Å and 2 K at 3.27 and 3.31 Å"}, "lowest_mixture_of_other_formulas": [{"formula": "K2USe3", "space_group": "C2/m", "share_of_atoms": 0.545, "formation_energy_eV_per_atom": -1.606, "structure_is_by_analogy": true}, {"formula": "MnUSe3", "space_group": "Cmcm", "share_of_atoms": 0.455, "formation_energy_eV_per_atom": -1.298, "structure_is_from": "the Materials Project"}], "energy_above_that_mixture_meV_per_atom": 31}, "notes_on_the_results": {"notes": ["The states at the Fermi level are averaged over about 0.1 eV. Its bands overlap so little that this average may be what gives it most of them, so they and the Sommerfeld coefficient are only rough.", "Through its 6 Se, Mn shares edges with 6 U. Through its 6 Se, U shares edges with 3 Mn and 3 U. That count leaves out K.", "The magnetic order is undecided, since the lowest states are too close to rank with confidence.", "Any gap is under 0.05 eV, as the valence and conduction bands touch or nearly do. r²SCAN puts the filled 5f levels of uranium too high and the empty ones too low, which can close a gap, and then makes its magnetic order unreliable.", "With spin–orbit coupling any gap is at most 0.03 eV."]}, "run_times": {"relaxation_and_ground_state": ["The learned potential PET-OMat, first guess at the structure, which DFT may not use (11 atoms): 11 s on 4 vCPUs (AMD EPYC).", "r²SCAN+rVV10 single point (11 atoms, 30 k-points, spin-polarised): 48 s on 4 vCPUs (Intel Xeon).", "r²SCAN+rVV10 single point, 21 runs (spin-polarised): from 25 s (11 atoms, 192 k-points, light settings) to 2.0 min (22 atoms, 144 k-points) on 16 vCPUs (Intel Xeon), summing to 19 min.", "r²SCAN+rVV10 relaxation, 2 runs (11 atoms, spin-polarised): 2.4 min (108 k-points, 2 steps) and 4.5 min (80 k-points, 7 steps) on 16 vCPUs (Intel Xeon).", "r²SCAN+rVV10 single point with band energies, 4 runs (11 atoms, 288 k-points, spin-polarised): from 70 s (bands at 33 k-points) to 2.0 min (bands at 71 k-points) on 16 vCPUs (Intel Xeon), summing to 5.9 min.", "r²SCAN+rVV10 single point with density of states (11 atoms, 63 k-points, 504-point k-mesh for the density of states, spin-polarised): 47 s on 16 vCPUs (Intel Xeon).", "r²SCAN+rVV10+SOC single point with density of states (11 atoms, 63 k-points, 504-point k-mesh for the density of states): 8.7 min on 16 vCPUs (Intel Xeon).", "r²SCAN+rVV10+SOC single point with band energies (11 atoms, 63 k-points, bands at 17 k-points): 37 s on 16 vCPUs (AMD EPYC).", "Together these used 11 vCPU-hours."]}}